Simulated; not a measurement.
{"formula": "MnFe5", "space_group": "Cmmm", "property": "optical response and colour of a metal", "method": {"name": "r²SCAN", "program": "dft", "known_error": "In our tests on 21 metals, its reflectance near 633 nm missed the measured one by 4 percentage points in the median, but by 19 to 28 in copper, TiN and AuAl₂, and in an earlier test by 38 in VN."}, "notes": ["The spectrum is that of independent particles, without local fields or spin–orbit coupling. The free electrons' damping isn't calculated, but taken as 0.1 eV. The transitions between bands are smeared by 0.1 eV, and their lifetimes, which would smooth peaks and dips, are left out.", "A reflectance is a flat surface's at normal incidence, and the colour is that of its mirror reflection in daylight. They and ε are means over polarisations. The film is free-standing and has that mean ε, and the sunlight is AM1.5G. The sphere is far smaller than the wavelength, and a value for a range is a mean over photon energy. The dip is the lowest clear local minimum from 390 to 750 nm, and its place is only rough.", "These are the figures of the magnetic order that is given, and can change much with that order. The plasma energy and colour can be far off if the moments are false.", "The lowest plasmon is taken as the first energy at which ε₁ rises through zero with an ε₂ under 2, or under 5 if that zero is sharp. The strongest peak of energy loss can lie far higher. Over 8 eV ε₁ often grazes zero, so the plasmon can be many eV wide, and another zero could have counted. Its energy hasn't been tested against measurement.", "The remaining notes are on the crystal's structure and ground state.", "r²SCAN puts the magnetic metals Cr, Fe and Co too low in energy beside many of their compounds, so one that has been made can seem unstable, most of all where that element is among its competing phases.", "r²SCAN can give a metal moments that are too large, or that the real one lacks, and can choose the wrong order."], "structure": {"cell": {"a": 4.102, "b": 12.283, "c": 2.924}, "sites": [["Mn", "2a", 0, 0, 0], ["Fe", "2c", 0.5, 0, 0.5], ["Fe", "4i", 0, 0.3372, 0], ["Fe", "4j", 0, 0.173, 0.5]], "relaxed_in": "r²SCAN", "starting_structure": "a calculated one from the Alexandria database"}, "values": {"unscreened_plasma_energy_of_free_electrons_eV": 5.69, "least_unscreened_plasma_energy_over_polarisations_eV": 5.35, "polarisation_of_plasmon_and_onset": "along c", "lowest_plasmon_eV": 8.9, "interband_onset_eV": null, "reflectance_percent": {"450 nm": 46, "550 nm": 48, "633 nm": 49, "650 nm": 49}, "permittivity_at_633_nm": {"ε1": 0.02, "ε2": 15}, "dip_in_reflectance": {"wavelength_nm": 460, "reflectance_percent": 46}, "interband_ε2": {"0.5 eV": 52, "0.75 eV": 38, "1 eV": 21, "1.25 eV": 16, "1.5 eV": 14, "2 eV": 15, "3 eV": 15, "5 eV": 6.3}, "colour_CIELAB": {"L*": 75, "a*": 0, "b*": 2, "C*": 2}, "sunlight_absorbed_by_an_opaque_piece_percent": 40, "daylight_through_a_10_nm_film_percent": 29, "width_of_hyperbolic_range_eV": 0.0, "absorption_of_a_small_sphere_in_water_um2_per_um3": {"400 to 700 nm": 16, "700 to 1350 nm": 7.1}, "mean_interband_ε2_from_800_to_2500_nm": 25}, "ground_state": {"method": "r²SCAN", "program": "dft", "energy_above_hull_meV_per_atom": 84, "magnetic_order": "ferromagnetic"}, "notes_on_the_results": {"notes": ["The free electrons' plasma energy is 5.69 eV (5.6 along a, 5.3 along b and 6.1 along c). The plasmon is given for light polarised along c, where the crystal conducts best. That polarisation's ε₁ first rises through zero at 1.88 eV, but with an ε₂ of 15 that is too damped to count as a plasmon. The lowest zero that is sharp, or has little loss, is the plasmon at 8.90 eV.", "For light polarised along c, the ε₂ of the transitions between bands is already over 1 at 0.3 eV, the lowest energy that is looked at, so no onset is given. A clear window, in which it stays under 1 just above the plasmon, is looked for only where the plasmon lies under 5 eV.", "At 633 nm, by axis, ε is 0.35 + 15i along a, −0.81 + 15i along b and 0.52 + 15i along c.", "The absorption of a small sphere of it in water has no strong, clear peak between 0.5 and 5 eV, but rises to 83 μm² per μm³ by 5 eV. The sphere's plasmon needs ε₁ near −3.5 and a small ε₂.", "From 3.27 eV to 3.53 eV, ε₁ is negative for one polarisation and positive for another, and that is the widest of several such stretches. But to count as hyperbolic it has to be larger in size than ε₂ in both, and no such range is 0.05 eV wide. Within that stretch it comes nearest at 3.36 eV, where ε is −0.70 + 16i along a, 0.66 + 16i along b and 0.42 + 17i along c."]}, "run_times": {"this_property": ["r²SCAN single point with independent-particle optics (6 atoms, 1,188 k-points, 55 empty bands, spin-polarised): 88 min on 4 vCPUs (AMD EPYC)."]}}